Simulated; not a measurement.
{"formula": "CaO", "space_group": "Fm-3m", "property": "dielectric response", "method": {"name": "r²SCAN perturbation theory, at 0 K", "program": "dft", "known_error": "In our tests against measurements, in r²SCAN, electronic permittivities of main-group and closed-shell compounds were typically 4% too high (65 crystals), and static ones under 20 were 4% off (85, mostly measured at room temperature)."}, "notes": ["The indices and the reflectance, at normal incidence, hold well below the gap and above the vibrations, and the polarisability is by Clausius and Mossotti's relation.", "The listed frequencies are harmonic, at Γ and transverse, with each degenerate set given once. Stability away from Γ wasn't calculated.", "The remaining notes are on the crystal's structure and ground state.", "The gap in r²SCAN is typically 20 to 30% too narrow, by our tests."], "values": {"static_permittivity": 14.0, "electronic_permittivity": 3.52, "ionic_permittivity": 10.5, "refractive_index": 1.88, "principal_refractive_indices": [1.877, 1.877, 1.877], "birefringence": 0.0, "reflectance_below_the_gap": 0.093, "electronic_polarisability_Å3_per_formula_unit": 3.0, "static_permittivity_tensor": [[14.0, 0, 0], [0, 14.0, 0], [0, 0, 14.0]], "electronic_permittivity_tensor": [[3.52, 0, 0], [0, 3.52, 0], [0, 0, 3.52]], "born_charges_e": [{"site": "Ca", "mean": 2.33}, {"site": "O", "mean": -2.33}], "infrared_active_frequencies_cm-1": [284], "permittivity_that_each_adds": [10.5], "other_optical_frequencies_cm-1": [], "highest_polar_longitudinal_frequency_cm-1": 566}, "measured": ["The measured highest infrared-active phonon that isn't an LO mode is 295 cm⁻¹, by infrared spectroscopy (quoted on the web site homepages.ucl.ac.uk).", "Another published value of the highest zone-centre phonon that isn't an LO mode is 311 cm⁻¹ (quoted by Rakesh Roshan et al., arXiv:2110.13857, 2021).", "The measured static permittivity is 11.8, at 283 K (quoted by Young and Frederikse, Journal of Physical and Chemical Reference Data, 1973).", "The measured electronic permittivity is 3.27 (quoted by Riemelmoser et al., Nature Communications, 2026).", "The measured refractive index is 1.837, for light of 589 nm (quoted by Swanson and Tatge, 1953).", "A measured frequency includes anharmonicity, which a harmonic one leaves out, and a mode that the measurement doesn't see can lie higher.", "A static permittivity can change greatly with temperature where a phonon is soft.", "An index that is measured with visible or near-infrared light lies above its long-wavelength limit, and the more so the nearer the light is to the gap.", "Measured: electronic permittivity 3.4 (rock salt).", "Measured: electronic permittivity 3.28 (NaCl type).", "Measured: electronic permittivity 3.33 (rocksalt).", "Measured: refractive index 1.83 (cubic, at 589 nm, light microscopy).", "Measured: refractive index 1.8396 (cubic, single crystal, at 589 nm, 298 K).", "Measured: refractive index 1.837 (at 600 nm).", "Measured: static permittivity 11.1 (infrared dielectric response).", "Measured: static permittivity 11.6.", "Measured: zone-centre LO phonon 570 cm⁻¹ (rocksalt).", "Measured: zone-centre LO phonon 585 cm⁻¹.", "Measured: zone-centre LO phonon 577 cm⁻¹."], "structure": {"cell": {"a": 4.795}, "sites": [["Ca", "4a", 0, 0, 0], ["O", "4b", 0.5, 0.5, 0.5]], "relaxed_in": "r²SCAN", "starting_structure": "a measured one from the Crystallography Open Database"}, "ground_state": {"method": "r²SCAN", "program": "dft", "energy_above_hull_meV_per_atom": 0, "magnetic_order": "none"}, "notes_on_the_results": {"notes": ["The ions' part of the static permittivity comes from the vibration at 284 cm⁻¹, whose kinetic energy is 71% O and 29% Ca.", "The structure's symmetry forbids piezoelectricity."]}, "run_times": {"this_property": ["r²SCAN DFPT Γ-point phonons, permittivity and Born charges with their ground state (2 atoms, 7×7×7 k-mesh, 8×8×8 k-mesh for the field's response in a reduced basis): 13 s on 4 vCPUs (Intel Xeon)."]}}